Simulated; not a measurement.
{"formula": "NaPbPdO4", "space_group": "C2/c", "property": "refractive index and optical absorption", "method": {"name": "r²SCAN by independent particles, moved to HSE06's gap, without excitons, local fields, phonons or spin–orbit coupling", "program": "dft", "known_error": "We have no test on magnets, and in our tests on 54 other crystals with direct gaps over 1.2 eV, it missed the refractive index measured below the gap by 3% on average."}, "notes": ["Spin–orbit coupling, which is left out, may change the gap and this spectrum.", "The onsets share the error of HSE06's gap. In our one test on a magnet of a 4d or 5d metal HSE06's gap was about 2 eV wider than the measured one, and in 44 magnetic insulators of 3d metals it missed by 0.7 eV on average.", "The remaining notes are on the crystal's structure and ground state.", "r²SCAN can choose the wrong magnetic order, or give one to a crystal that really has none."], "caution": "Some of these results are doubtful; see the notes after them.", "values": {"refractive_index_at_long_wavelengths": 2.38, "electronic_permittivity": 5.65, "refractive_index_at_589_nm": 2.85, "refractive_index_at_589_nm_by_polarisation": {"at 32° from a": 2.48, "along b": 2.58, "at 11° from c": 3.4}, "birefringence_at_long_wavelengths": 0.196, "birefringence_at_589_nm": 0.915, "abbe_number": null, "onset_of_direct_absorption_at_1_per_μm_eV": 2.01, "onset_above_band_gap_eV": 0.32, "onset_of_direct_absorption_at_10_per_μm_eV": 2.2, "direct_absorption_at_589_nm_per_μm": 3.9, "efficiency_of_an_ideal_solar_cell_0.5_μm_thick_by_direct_absorption_percent": 18.7}, "structure": {"cell": {"a": 9.195, "b": 8.87, "c": 6.646, "beta": 133.14}, "sites": [["Na", "4e", 0, 0.3682, 0.25], ["Pb", "4c", 0.25, 0.25, 0], ["Pd", "4a", 0, 0, 0], ["O", "8f", 0.011, 0.2284, 0.5397], ["O", "8f", 0.2113, 0.0086, 0.9824]], "relaxed_in": "r²SCAN", "starting_structure": "a calculated one from the Alexandria database"}, "ground_state": {"method": "r²SCAN", "program": "dft", "energy_above_hull_meV_per_atom": 54, "magnetic_order": "antiferromagnetic"}, "notes_on_the_results": {"notes": ["Every transition is moved up by 1.02 eV, which makes the least direct gap 1.72 eV, as in HSE06. The band gap in HSE06 is 1.68 eV, and without phonons nothing is absorbed between the two.", "The transition across r²SCAN's least direct gap is forbidden or nearly so: its Kane energy 2|p|²/m is under 0.01 eV. The first transition at that point whose mean Kane energy is 1 eV or more lies 2.27 eV higher.", "The polarisations' onsets lie close together: their spread, from where one reaches 1 per μm to where all do, is 0.01 eV.", "Up to 9 eV, the mean ε₂, smoothed by 0.1 eV, has peaks of 2.6 at 2.3 eV, 3.5 at 3.3 eV and 7.8 at 4.9 eV.", "Light of 589 nm lies above the direct gap, so the index there is the real part of a complex one, which we haven't tested and which can change fast with the wavelength. The mean index doesn't rise from 656 nm to 486, where it is 2.66 and 2.55, so it has no Abbe number.", "Sunlight (AM1.5G) offers 22.9 mA/cm² above the band gap of 1.68 eV, of which a film 500 nm thick on a mirror, with no reflection at its front, absorbs 14.8. With only the radiative loss of a perfect absorber with that gap, a film's efficiency would be 18.7%. That is as uncertain as the absorption near the edge.", "The shift exceeds the gap that it corrects, so the strength of the absorption near the edge is uncertain. Where that absorption is strong, the index is uncertain too, even at long wavelengths. In a magnet one shift for all transitions is crude, and those within an ion's own shell, which colour many such crystals, are missing. With Pb, spin–orbit coupling could lower the edge by anything from almost nothing to about 1.2 eV, and no value from this spectrum is corrected for that. If p, d or f levels of Pb form a band edge, spin–orbit coupling mixes them, which can brighten a weak or forbidden transition, though not one that parity forbids.", "HSE06 can hold up moments and open a false gap in a compound of a 4d or 5d metal that is really a metal, as many ruthenates and molybdates are.", "The remaining notes are on the crystal's structure and ground state.", "The crystal's relaxation began in space group Imma with 14 atoms in the primitive cell, and didn't keep that symmetry.", "Without a U, the gap in r²SCAN of a compound with moments on an open d shell can be several times too narrow."]}, "run_times": {"this_property": ["HSE06 single point with band energies (28 atoms, 30 k-points, bands at 5 k-points, spin-polarised): 2.8 min on 16 vCPUs (Intel Xeon).", "r²SCAN single point with independent-particle optics (28 atoms, 256 k-points, 235 bands, k·p interpolation between the k-points, spin-polarised): 9.1 min on 16 vCPUs (Intel Xeon).", "r²SCAN single point with independent-particle optics (28 atoms, 256 k-points, 1 k-point for the optics, 56 empty bands, spin-polarised): 2.8 min on 16 vCPUs (Intel Xeon).", "Together these used 3.9 vCPU-hours."]}}